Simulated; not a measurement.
{"formula": "CsNaPdSb2", "space_group": "Cmcm", "property": "relaxed structure and formation energy", "method": {"name": "r²SCAN+rVV10", "program": "dft"}, "notes": ["A learned potential took the relaxation's first steps, and DFT finished it. No distortion of lower symmetry was looked for, except any that an order of spins or orbitals brings, so the crystal may be unstable against one.", "The values with spin–orbit coupling rest on a further run, with no atom moved. All the others leave it out.", "The hull is built from a list of measured and predicted phases of these elements, in the same method. Most of those were relaxed by a learned potential and then loosely by DFT, which in a few left the potential's cell as it was.", "In our tests the cohesive energies of 22 transition metals missed by 0.4 eV per atom on average, and a compound carries its elements' errors in proportion.", "Our list of phases has no other structure of this formula, so none was compared.", "Without spin–orbit coupling, a narrow gap in r²SCAN+rVV10 of a compound of Sb, Te, Hg or Tl can be too wide as well as too narrow."], "values": {"formation_energy_eV_per_atom": -0.56, "energy_above_hull_meV_per_atom": 6, "cohesive_energy_eV_per_atom": 2.95, "band_gap_eV": 0.78, "gap_is_direct": false, "least_direct_gap_eV": 0.81, "density_g_per_cm3": 5.35, "volume_Å3_per_atom": 31.37, "magnetic_order": "none", "formation_energy_with_spin_orbit_eV_per_atom": -0.56, "band_gap_with_spin_orbit_eV": 0.77, "least_direct_gap_with_spin_orbit_eV": 0.8, "dimensions_of_bonding": 3, "is_polar": false, "nearest_neighbours_Å": {"Pd–Sb": 2.67, "Na–Pd": 3.0, "Cs–Sb": 3.84}, "neighbours": {"Cs": "8 Sb (2 at 3.84, 4 at 3.90 and 2 at 3.96 Å), 4 Na (2 at 3.90 and 2 at 4.19 Å) and 2 Cs at 4.18 Å", "Na": "2 Pd at 3.00 Å (63° apart), 6 Sb (2 at 3.44 and 4 at 3.53 Å) and 4 Cs (2 at 3.90 and 2 at 4.19 Å)", "Pd": "4 Sb at 2.67 Å, 2 Na at 3.00 Å and 2 Pd at 3.12 Å", "Sb": "2 Pd at 2.67 Å, 1 Sb at 2.78 Å, 3 Na (1 at 3.44 and 2 at 3.53 Å) and 4 Cs (1 at 3.84, 2 at 3.90 and 1 at 3.96 Å)"}, "lowest_mixture_of_other_formulas": [{"formula": "NaPdSb", "space_group": "Cmcm", "share_of_atoms": 0.6, "formation_energy_eV_per_atom": -0.528, "structure_is_from": "OQMD"}, {"formula": "CsSb", "space_group": "P2_12_12_1", "share_of_atoms": 0.4, "formation_energy_eV_per_atom": -0.621, "structure_is_from": "the Materials Project"}], "energy_above_that_mixture_meV_per_atom": 6}, "structure": {"cell": {"a": 7.445, "b": 13.508, "c": 6.239}, "sites": [["Cs", "4c", 0, 0.3972, 0.25], ["Na", "4c", 0, 0.8105, 0.25], ["Pd", "4a", 0, 0, 0], ["Sb", "8g", 0.187, 0.1227, 0.25]], "relaxed_in": "r²SCAN+rVV10", "before_relaxation": {"source": "a calculated one, made by putting other elements into a structure from the Materials Project or the Crystallography Open Database and relaxing it with the learned potential PET-OMat", "space_group": "Cmcm", "cell": {"a": 7.543, "b": 13.608, "c": 6.462}, "sites": [["Cs", "4c", 0, 0.396, 0.25], ["Na", "4c", 0, 0.8122, 0.25], ["Pd", "4a", 0, 0, 0], ["Sb", "8g", 0.1861, 0.1205, 0.25]]}}, "notes_on_the_results": {"notes": ["The formation energy is relative to bcc Cs, bcc Na, fcc Pd (ferromagnetic in r²SCAN+rVV10, unlike the real metal; the moments lower that metal by about 10 meV per Pd atom) and rhombohedral Sb.", "No moments survive from a start with parallel spins.", "The band gap is indirect, from the zone-boundary point k = (0, 1, 0) to the zone-boundary point k = (0.5, 0.5, 0). The least direct gap lies at a point near k = (0, 1, 0.44). Here k is in the reciprocal axes of the conventional cell."], "on_the_method": {"known_error": "On compounds with a large volume per atom in our tests, it missed measured formation enthalpies by 0.06 eV per atom and volumes by 1.7% on average. Its competing phases and elements may have used any of our builds. Put on one zero, their energies agreed within 0.13 meV per atom in nine of ten, but about one magnetic run in fifty ended in another state."}}, "run_times": {"relaxation_and_ground_state": ["r²SCAN+rVV10 single point, 4 runs (10 atoms): from 16 s (48 k-points) to 26 s (120 k-points) on 4 vCPUs (Intel Xeon), summing to 87 s.", "r²SCAN+rVV10 relaxation (10 atoms, 72 k-points, 5 steps): 23 s on 16 vCPUs (Intel Xeon).", "r²SCAN+rVV10 single point with band energies, 4 runs (10 atoms, 96 k-points): from 7 s (bands at 30 k-points) to 10 s (bands at 85 k-points) on 16 vCPUs (Intel Xeon), summing to 34 s.", "r²SCAN+rVV10 single point with band energies (10 atoms, 96 k-points, bands at 15 k-points): 35 s on 4 vCPUs (Intel Xeon).", "r²SCAN+rVV10+SOC single point with band energies (10 atoms, 48 k-points, bands at 12 k-points): 16 s on 16 vCPUs (Intel Xeon).", "Together these used 28 vCPU-minutes."]}}